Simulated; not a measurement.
{"property": "energy of a planar fault", "host": "Re", "host_structure": "hcp", "fault": "I1 stacking fault on (0 0 0 1)", "condition": "−2% of biaxial strain", "series": ["The I1 stacking fault on (0 0 0 1) in hcp Re, by biaxial strain"], "definition": "The energy is the excess over the perfect crystal, for each unit of the fault's area. The strain lies in the fault's plane, and the crystal is free along the normal.", "method": "r²SCAN, with plane waves and PAW, in a periodic cell of 11 atoms with no vacuum, and one fault in its 25 Å. The stacking defines the structure, so none was searched for. The atoms and the cell relaxed along the normal, keeping the threefold symmetry. The plane waves faded out smoothly about a cutoff of 420 eV, with Gaussian smearing of 0.2 eV, and energies are taken to zero width. It was relaxed on 23×23×3 (generalised) k-points, and its energy is on 41×41×5 (generalised). The DFT code's search for lower electronic states ran on each final structure, and included magnetic ones. PBEsol, RPBE and LDA repeated it as single points on r²SCAN's structures, at 330, 330 and 330 eV. The structures were scaled by 0.997 for PBEsol, 1.009 for RPBE and 0.992 for LDA, which brings the pure host to that functional's own volume. There is no spin–orbit coupling, and no vibration or temperature. Neighbours are listed out to 3.34 Å, or to 1.22 times the nearest one's distance if that is more.", "known_errors": "Against measured intrinsic faults in eight fcc metals, three of them from compilations, the median error was 7% (11 mJ/m²) in r²SCAN, 9% in PBEsol and 21% in RPBE. Other stackings weren't checked, nor any hcp metal but Co. Cells half as long again moved 14 faults' energies by 1.2 mJ/m² (0.5%) on average, and at most by 9 (2.5%). A metal's expansion is an estimate, corrected by the finer mesh's stress and a guessed stiffness, and can differ by 0.05 Å from its relaxed structure's. The effect of strain or of carriers hasn't been checked against measurements.", "fault_energy_mJ_per_m2": {"r2SCAN": 66.1, "PBEsol": 72.6, "RPBE": 66.4, "LDA": 75.7}, "agreement": "The methods agree on the sign. They span 9.6, or 14% of their mean size.", "at_the_fault_r2SCAN": {"energy_for_each_cell_of_the_plane_meV": 26.1, "area_of_that_cell_ang2": 6.33, "on_the_coarser_mesh_mJ_per_m2": 69.6, "expansion_along_the_normal_ang": 0.0, "layers_by_cubic_or_hexagonal_stacking": "hhhhhchhhhh", "nearest_inequivalent_atoms": [{"element": "Re", "height_ang": -4.52, "stacking": "hexagonal", "neighbours_ang": "6 Re at 2.704, 3 Re at 2.742, 3 Re at 2.748", "bader_charge_e": 0.0}, {"element": "Re", "height_ang": -2.26, "stacking": "hexagonal", "neighbours_ang": "6 Re at 2.704, 6 Re at 2.747", "bader_charge_e": 0.02}, {"element": "Re", "height_ang": 0.0, "stacking": "cubic", "neighbours_ang": "6 Re at 2.704, 6 Re at 2.745", "bader_charge_e": -0.04}]}, "perfect_crystal_r2SCAN": {"space_group": "P6_3/mmc (194)", "unstrained_cell_to_which_the_indices_refer": {"a_ang": 2.759, "b_ang": 2.759, "c_ang": 4.461, "alpha": 90.0, "beta": 90.0, "gamma": 120.0}, "bulk_modulus_at_fixed_shape_and_sites_GPa": 387, "stress_xx_yy_zz_GPa_tension_positive": [-17.7, -17.7, 0.0], "atoms": [{"element": "Re", "neighbours_ang": "6 Re at 2.704, 6 Re at 2.746", "bader_charge_e": 0.0}]}, "structure_r2SCAN": {"space_group": "R-3m (166)", "cell_ang": [[2.704, 0.0, 0.0], [1.352, 2.341, 0.0], [-1.352, 0.78, 24.85]], "atoms_ang": ["Re 0.000 0.000 0.003", "Re 1.352 0.780 2.259", "Re 1.352 2.341 4.523", "Re 1.352 0.780 6.777", "Re 1.352 2.341 9.038", "Re 1.352 0.780 11.296", "Re 0.000 1.561 13.554", "Re 1.352 0.780 15.816", "Re 0.000 1.561 18.070", "Re 1.352 0.780 20.334", "Re 0.000 1.561 22.590"]}, "run_times": ["r²SCAN relaxation of the perfect crystal, in the DFT code (2 atoms): 23 s on 8 vCPUs (AMD EPYC).", "r²SCAN relaxation of a fault, with single points of it and of the perfect crystal, in the DFT code (11 atoms): 419 s on 16 vCPUs (AMD EPYC 9755).", "PBEsol search for the perfect crystal's volume, in the DFT code (2 atoms): 11 s on 8 vCPUs (AMD EPYC).", "PBEsol single points on r²SCAN's structures, in the DFT code (11 atoms): 149 s on 16 vCPUs (AMD EPYC 9755).", "RPBE search for the perfect crystal's volume, in the DFT code (2 atoms): 14 s on 8 vCPUs (AMD EPYC).", "RPBE single points on r²SCAN's structures, in the DFT code (11 atoms): 242 s on 16 vCPUs (Intel Xeon Platinum 8259CL).", "LDA search for the perfect crystal's volume, in the DFT code (2 atoms): 24 s on 8 vCPUs (Intel Xeon).", "LDA single points on r²SCAN's structures, in the DFT code (11 atoms): 191 s on 16 vCPUs (Intel Xeon Platinum 8375C)."]}